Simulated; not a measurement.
{"formula": "MgAl2O4", "space_group": "Fd-3m", "property": "relaxed structure and ground state", "method": {"name": "vdW-DF3-opt2", "program": "VASP 6.6.1", "in_general": "The crystal is relaxed with density functional theory in VASP, a plane-wave PAW code, using vdW-DF3-opt2, a nonlocal van der Waals functional, with spin. DFT starts from a learned potential's guess (PET-MAD or PET-OMat) where that lies near the starting structure, and from the starting structure too where the guess goes far. A few collinear magnetic orders are tried wherever a moment survives, and the relaxation keeps the starting symmetry unless such an order lowers it. All this is at 0 K, for perfectly ordered crystals, without zero-point energy, spin–orbit coupling or a Hubbard U. VASP gives the energies, forces and stresses, and our own optimiser moves the atoms and the cell, with the stress corrected for the finite cutoff."}, "structure": {"origin_choice": 2, "cell": {"a": 8.124}, "sites": [["Mg", "8a", 0.125, 0.125, 0.125], ["Al", "16d", 0.5, 0.5, 0.5], ["O", "32e", 0.2635, 0.2635, 0.2635]], "relaxed_in": "vdW-DF3-opt2", "starting_structure": "a measured one from the Crystallography Open Database", "before_relaxation": {"space_group": "Fd-3m", "origin_choice": 2, "cell": {"a": 8.09}, "sites": [["Mg", "8a", 0.125, 0.125, 0.125], ["Al", "16d", 0.5, 0.5, 0.5], ["O", "32e", 0.2633, 0.2633, 0.2633]]}}, "values": {"volume_Å3_per_atom": 9.57, "density_g_per_cm3": 3.52, "formation_energy_eV_per_atom": -3.205, "band_gap_eV": 5.29, "least_direct_gap_eV": 5.31, "magnetic_order": "none"}, "measured": ["Measured at an unlisted temperature: a = 8.090 Å (Finger et al., Physics and Chemistry of Minerals, 1986; COD 9005807). The relaxed volume is 1.3% larger. In the measured cell, the relaxed fractional coordinates put every atom within 0.01 Å of its measured place."], "notes_on_the_results": {"notes": ["Relaxed MgAl₂O₄: space group Fd-3m, 14 atoms in the primitive cell, 9.57 Å³ per atom, 3.52 g/cm³", "Neighbours: Mg has 4 O at 1.95 Å [MgO₄ tetrahedron]. Al has 6 O at 1.93 Å [AlO₆ octahedron, angles 83 to 97°]. O has 3 Al at 1.93 Å and 1 Mg at 1.95 Å. The shortest Al–Al distance is 2.87 Å, Mg–Al 3.37 Å and Mg–Mg 3.52 Å.", "Formation energy: −3.205 eV per atom, from hcp Mg (space group P6_3/mmc), fcc Al (space group Fm-3m) and O₂ molecules.", "Magnetism: no moments survive from a start with parallel spins.", "Band gap (vdW-DF3-opt2): 5.29 eV, indirect, from a point near k = (0.24, 0.24, 0.05) to Γ. At their nearest, the two edges' k-points lie 0.26 Å⁻¹ apart. The least direct gap is 5.31 eV, at Γ. Here k is in the reciprocal axes of the conventional cell."]}, "run_times": {"this_calculation": ["VASP, vdW-DF3-opt2 single point, 2 runs (14 atoms): 35 s (4×4×4 k-mesh, spin-polarised, light settings) and 36 s (6×6×6 k-mesh) on 16 vCPUs (AMD EPYC).", "The learned potential PET-OMat, finite-difference Hessian to precondition DFT's relaxation (14 atoms): 8 s on 4 vCPUs (AMD EPYC).", "VASP, vdW-DF3-opt2 relaxation (14 atoms, 4×4×4 k-mesh, 3 steps): 74 s on 16 vCPUs (AMD EPYC).", "VASP, vdW-DF3-opt2 single point with band energies (14 atoms, 4×4×4 k-mesh, bands at 42 k-points): 56 s on 16 vCPUs (AMD EPYC).", "Together these used 54 vCPU-minutes."]}}